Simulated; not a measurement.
{"formula": "Ba3PbO", "space_group": "Pm-3m", "property": "relaxed structure and formation energy", "method": {"name": "r²SCAN+rVV10", "program": "dft", "known_error": "On compounds with a large volume per atom in our tests, it missed measured formation enthalpies by 0.06 eV per atom and volumes by 1.7% on average. Its competing phases and elements may have used one too. Put on one zero, their energies agreed within 0.13 meV per atom in nine of ten, but about one magnetic run in fifty ended in another state."}, "notes": ["A learned potential took the relaxation's first steps, and DFT finished it. No distortion of lower symmetry was looked for, except any that an order of spins or orbitals brings, so the crystal may be unstable against one.", "The hull is built from a list of measured and predicted phases of these elements, in the same method. Most of those were relaxed by a learned potential and then loosely by DFT, which in a few left the potential's cell as it was.", "Without spin–orbit coupling, which lowers free atoms of Tl, Pb, Bi and Po, the cohesive energy is too high.", "The states at the Fermi level are averaged over about 0.1 eV.", "The formation energy is relative to bcc Ba, fcc Pb and O₂ molecules."], "caution": "Some of these results are doubtful; see the notes after them.", "values": {"formation_energy_eV_per_atom": -1.647, "energy_above_hull_meV_per_atom": 0, "cohesive_energy_eV_per_atom": 4.17, "band_gap_eV": 0.0, "states_at_fermi_level_per_eV_per_atom": 0.02, "unenhanced_sommerfeld_coefficient_mJ_per_K2_per_mol_of_atoms": 0.05, "density_g_per_cm3": 6.5, "volume_Å3_per_atom": 32.43, "magnetic_order": "none", "formation_energy_with_spin_orbit_eV_per_atom": -1.656, "band_gap_with_spin_orbit_eV": 0.0, "states_at_fermi_level_with_spin_orbit_per_eV_per_atom": null, "dimensions_of_bonding": 3, "is_polar": false, "nearest_neighbours_Å": {"Ba–O": 2.73, "Ba–Pb": 3.86}, "neighbours": {"Ba": "2 O at 2.73 Å (180° apart), 8 Ba at 3.86 Å and 4 Pb at 3.86 Å", "Pb": "12 Ba at 3.86 Å [cuboctahedron]", "O": "6 Ba at 2.73 Å [OBa₆ octahedron]"}, "lowest_mixture_of_other_formulas": [{"formula": "Ba2Pb", "space_group": "Pnma", "share_of_atoms": 0.6, "formation_energy_eV_per_atom": -0.746, "structure_is_from": "the Materials Project"}, {"formula": "BaO", "space_group": "Fm-3m", "share_of_atoms": 0.4, "formation_energy_eV_per_atom": -2.831, "structure_is_from": "the Materials Project"}], "energy_above_that_mixture_meV_per_atom": -67}, "measured": ["Measured at an unlisted temperature: a = 5.459 Å (Widera and Schäfer, Materials Research Bulletin 15, 1805, 1980; COD 1525464). The relaxed volume is 0.3% smaller.", "Measured: volume 32.54 Å³/atom (diffraction)."], "structure": {"cell": {"a": 5.453}, "sites": [["Ba", "3c", 0, 0.5, 0.5], ["Pb", "1a", 0, 0, 0], ["O", "1b", 0.5, 0.5, 0.5]], "relaxed_in": "r²SCAN+rVV10", "before_relaxation": {"source": "a measured one from the Crystallography Open Database", "space_group": "Pm-3m", "cell": {"a": 5.459}, "sites": [["Ba", "3c", 0, 0.5, 0.5], ["Pb", "1a", 0, 0, 0], ["O", "1b", 0.5, 0.5, 0.5]]}}, "notes_on_the_results": {"notes": ["The values with spin–orbit coupling rest on a further run, with no atom moved. All the others leave it out. The states vary steeply with energy near the Fermi level, so their average can be far from the density at that level itself.", "Another structure of this formula, one built by analogy with a form of Ba₃GeO, in space group Pnma, is level with the crystal, and has nearly the same volume.", "The relaxed crystal is itself among the listed phases, one from the Materials Project, and the Materials Project or the COD lists a sample in its space group.", "No moments survive from a start with parallel spins.", "It has no gap, as the valence and conduction bands overlap, by at least 0.21 eV.", "With spin–orbit coupling any gap is at most 0.02 eV.", "Its bands, in r²SCAN+rVV10, touch or overlap only slightly, and that functional can close a real gap."]}, "run_times": {"relaxation_and_ground_state": ["r²SCAN+rVV10 single point, 4 runs (5 atoms): from 4 s (256 k-points, light settings) to 10 s (54 k-points, spin-polarised) on 4 vCPUs (AMD EPYC), summing to 26 s.", "r²SCAN+rVV10 relaxation (5 atoms, 256 k-points, 4 steps): 9 s on 4 vCPUs (AMD EPYC).", "r²SCAN+rVV10 single point with band energies, 3 runs (5 atoms, 7×7×7 k-mesh): from 5 s (bands at 8 k-points) to 10 s (bands at 68 k-points) on 4 vCPUs (AMD EPYC), summing to 21 s.", "r²SCAN+rVV10 single point with band energies (5 atoms, 7×7×7 k-mesh, bands at 177 k-points): 6 s on 16 vCPUs (AMD EPYC).", "r²SCAN+rVV10 single point with density of states (5 atoms, 108 k-points, 864-point k-mesh for the density of states): 6 s on 4 vCPUs (AMD EPYC).", "r²SCAN+rVV10+SOC single point with density of states (5 atoms, 108 k-points, 864-point k-mesh for the density of states): 15 s on 16 vCPUs (AMD EPYC).", "r²SCAN+rVV10+SOC single point with band energies (5 atoms, 108 k-points, bands at 9 k-points): 10 s on 4 vCPUs (AMD EPYC).", "r²SCAN+rVV10+SOC single point with band energies (5 atoms, 108 k-points, with a search for the band edges over many further k-points): 7 s on 16 vCPUs (AMD EPYC).", "Together these used 12 vCPU-minutes."]}}